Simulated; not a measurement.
{"material": "amorphous Ti₀.₇Mg₀.₃O₁.₇ on 4H-SiC", "family": "amorphous insulators on GaN and silicon carbide", "design": {"channel": "4H-SiC", "host": "Ti", "guest": "Mg", "share": 0.3, "nitrogen": 0}, "what": "one cell of amorphous Ti₀.₇Mg₀.₃O₁.₇", "formula": "Mg12Ti28O68", "method": "Quenched from the melt with the learned potential PET-MAD, which also gave the vibrations, and relaxed with its cell in r²SCAN (our DFT code). The gap with vibrations is from one snapshot, so its difference from the gap at rest is noisy. A gap is at Γ. It passes over one filled level for every 20 anions, and up to as many empty ones that are spread over fewer than ten atoms. The number of empty levels that are passed over is 2 in r²SCAN, 2 in HSE06, and in dielectric-dependent PBE0 2 at rest and 1 in the snapshot. So those four gaps may not all end on the same level. With 1 empty level passed over in each, and the same filled ones, the gaps would be 3.35, 4.59, 5.09 and 4.91 eV. Our DFT code is version 0.2.0, and VASP is version 6.6.1, in our patched build r10. PET-MAD gives forces in two ways, as the gradient of its energy and by a quicker direct prediction, which needn't agree with it. This cell was quenched with the gradient, and the glasses in the method's own check against measurements with the direct forces. The optical permittivity is from r²SCAN in VASP.", "check_against_measurements": {"summary": "Barriers for holes were compared with 18 photoemission values from three groups, mostly of simple oxides on GaN. A change of insulator within one group's values was 0.63 eV off, against 1.03 eV for predicting no change, but among the metal oxides alone it was hardly better than predicting no change. Barriers for electrons failed the same check (1.6 eV off, no better than no change), and oxynitrides, the interface's own dipole and the other properties are unchecked.", "properties": {"barrier for holes": {"bar": "missed, with an error in a change of 0.63 eV, where 0.5 was allowed and predicting no change gives 1.03", "least_change_taken_as_resolved": "0.65 eV"}}, "failed": {"barrier for electrons": "an error in a change of 1.63 eV, against a bar of 0.50 and 1.60 for predicting no change"}}, "known_limit": "Against 12 measured cases on GaN and SiC, ten of this method's conduction edges were within about 0.8 eV, as often high as low. MgO's was about 3 eV too low, and that of an oxide of Al and Ti 1.5 eV too high. So a change in the barrier for electrons between insulators was no better than predicting none.", "caveats": ["By our own rule, a cell is partly crystallised if its cations' strongest Bragg peak is over half a perfect crystal's. Glassy ones have 0.15 to 0.4 of it, and some lie between.", "The hybrid's gaps of these glasses can miss those of real films by about 2 eV either way. Silica's is 9.9 eV against a measured 8.9 (Afanas'ev and Stesmans, 2000), and MgO's barriers on GaN are 2.3 eV for holes and 0.1 for electrons, against a measured 1.2 and 2.8 (Supardan and colleagues, 2019)."], "quench_ps": 15.0, "partly_crystallised": false, "density_g_cm3": 3.441, "optical_permittivity_zz": 4.485, "gap_ev": {"r2scan": 3.47, "hse06": 4.722, "dielectric_dependent_pbe0": 5.226, "dielectric_dependent_pbe0_with_vibrations": 4.912}, "cations": {"Mg": {"anions_around": 4.917, "median_bond_angstrom": 2.032}, "Ti": {"anions_around": 5.643, "median_bond_angstrom": 1.943}}, "largest_force_left_ev_angstrom": 0.023, "structure_from_learned_potential": {"lattice_angstrom": [[10.951, 0.0, 0.0], [0.0, 10.951, 0.0], [0.0, 0.0, 10.951]], "sites_fractional": [["O", 0.3128, 0.3953, 0.0683], ["Mg", 0.3793, 0.2429, 0.1485], ["O", 0.8911, 0.3852, 0.4502], ["O", 0.3609, 0.1799, 0.9577], ["Ti", 0.9075, 0.3579, 0.1676], ["Mg", 0.9266, 0.5648, 0.4299], ["O", 0.607, 0.1081, 0.9885], ["O", 0.8041, 0.2082, 0.1252], ["Mg", 0.5401, 0.9658, 0.1541], ["O", 0.4192, 0.6068, 0.3303], ["O", 0.5785, 0.7712, 0.4312], ["Ti", 0.6208, 0.4678, 0.1959], ["Ti", 0.7141, 0.2234, 0.9874], ["O", 0.9614, 0.5041, 0.2503], ["O", 0.9744, 0.1059, 0.6064], ["O", 0.5026, 0.9461, 0.7293], ["Ti", 0.0151, 0.8749, 0.3405], ["Ti", 0.8939, 0.9584, 0.585], ["O", 0.2613, 0.2182, 0.2911], ["O", 0.0954, 0.8138, 0.1865], ["O", 0.6112, 0.3699, 0.0512], ["O", 0.0704, 0.1996, 0.419], ["O", 0.7522, 0.3919, 0.2571], ["O", 0.2983, 0.9744, 0.8489], ["O", 0.4621, 0.3962, 0.2466], ["Ti", 0.9456, 0.8578, 0.0926], ["Ti", 0.9541, 0.2721, 0.5588], ["O", 0.5213, 0.0497, 0.4984], ["O", 0.8656, 0.8214, 0.2332], ["O", 0.5143, 0.8751, 0.001], ["O", 0.5414, 0.6023, 0.8706], ["O", 0.8994, 0.9322, 0.7532], ["O", 0.8429, 0.1789, 0.875], ["Ti", 0.7198, 0.3445, 0.4399], ["Ti", 0.7632, 0.3817, 0.7174], ["Ti", 0.1162, 0.1221, 0.247], ["O", 0.1554, 0.98, 0.3509], ["O", 0.2831, 0.7927, 0.0157], ["O", 0.5498, 0.2827, 0.4597], ["O", 0.1891, 0.8341, 0.6902], ["Ti", 0.4403, 0.4458, 0.422], ["O", 0.6131, 0.4959, 0.388], ["Ti", 0.6457, 0.6218, 0.5186], ["Ti", 0.3308, 0.5128, 0.1838], ["O", 0.3612, 0.7304, 0.8108], ["O", 0.7861, 0.6726, 0.4586], ["O", 0.7434, 0.1912, 0.3696], ["O", 0.8878, 0.9737, 0.4041], ["Ti", 0.3334, 0.9287, 0.6787], ["Mg", 0.9579, 0.5667, 0.9207], ["O", 0.0721, 0.9176, 0.9447], ["Ti", 0.4373, 0.1803, 0.5744], ["Ti", 0.5752, 0.8673, 0.5991], ["Mg", 0.7436, 0.8399, 0.3729], ["O", 0.7739, 0.2573, 0.5966], ["O", 0.3415, 0.317, 0.5132], ["Ti", 0.1387, 0.7223, 0.5573], ["Ti", 0.4408, 0.7333, 0.9704], ["O", 0.0383, 0.2597, 0.1868], ["Ti", 0.0428, 0.6405, 0.1956], ["O", 0.0289, 0.7004, 0.3685], ["O", 0.4034, 0.8401, 0.5545], ["Ti", 0.4085, 0.7639, 0.3852], ["Ti", 0.2218, 0.0858, 0.9502], ["O", 0.4263, 0.6141, 0.0895], ["O", 0.9878, 0.0162, 0.1941], ["O", 0.4929, 0.1291, 0.2277], ["Ti", 0.5896, 0.1138, 0.3576], ["Mg", 0.4838, 0.0282, 0.8875], ["O", 0.2385, 0.5914, 0.6498], ["O", 0.115, 0.3586, 0.5722], ["Mg", 0.4533, 0.3116, 0.8663], ["O", 0.6011, 0.7138, 0.6576], ["O", 0.9506, 0.6862, 0.0571], ["O", 0.6812, 0.5834, 0.0913], ["Ti", 0.109, 0.4855, 0.682], ["Mg", 0.9873, 0.2997, 0.8798], ["Ti", 0.4109, 0.587, 0.7265], ["Mg", 0.2543, 0.8872, 0.1726], ["Mg", 0.2285, 0.5056, 0.9482], ["Ti", 0.2053, 0.3169, 0.4142], ["O", 0.1124, 0.6633, 0.8721], ["O", 0.221, 0.0576, 0.1166], ["O", 0.914, 0.4061, 0.0131], ["O", 0.4646, 0.5378, 0.5678], ["Mg", 0.1296, 0.0495, 0.5164], ["O", 0.0173, 0.5963, 0.5942], ["O", 0.7312, 0.9191, 0.563], ["Ti", 0.1864, 0.8039, 0.8751], ["O", 0.4089, 0.8638, 0.2563], ["O", 0.8436, 0.9529, 0.9987], ["O", 0.4743, 0.2021, 0.724], ["O", 0.2435, 0.7378, 0.4384], ["Mg", 0.8261, 0.0736, 0.2524], ["O", 0.667, 0.9803, 0.2811], ["O", 0.0337, 0.8688, 0.5309], ["O", 0.7965, 0.528, 0.8374], ["O", 0.2547, 0.4595, 0.3484], ["Ti", 0.6629, 0.5116, 0.9379], ["O", 0.3605, 0.4596, 0.8127], ["O", 0.7067, 0.476, 0.5972], ["Ti", 0.9342, 0.026, 0.8812], ["O", 0.0983, 0.4398, 0.846], ["O", 0.1776, 0.5755, 0.1269], ["O", 0.6458, 0.3485, 0.8384], ["O", 0.9366, 0.364, 0.7094], ["O", 0.2901, 0.0708, 0.5977], ["O", 0.0818, 0.1488, 0.8882]]}, "structure_after_r2scan": {"lattice_angstrom": [[11.373, 0.06, 0.064], [0.06, 10.773, -0.198], [0.064, -0.198, 10.718]], "sites_fractional": [["O", 0.326, 0.399, 0.0515], ["Mg", 0.3812, 0.2399, 0.1537], ["O", 0.8935, 0.3876, 0.4471], ["O", 0.3565, 0.169, 0.9681], ["Ti", 0.8987, 0.353, 0.1645], ["Mg", 0.9323, 0.5685, 0.4387], ["O", 0.614, 0.0975, 0.9861], ["O", 0.8039, 0.2024, 0.123], ["Mg", 0.5394, 0.9555, 0.1581], ["O", 0.42, 0.603, 0.3398], ["O", 0.5866, 0.7742, 0.4314], ["Ti", 0.6183, 0.4656, 0.1968], ["Ti", 0.717, 0.2133, 0.9807], ["O", 0.959, 0.5051, 0.2461], ["O", 0.9761, 0.114, 0.6103], ["O", 0.4976, 0.9662, 0.7294], ["Ti", 0.0168, 0.8778, 0.3422], ["Ti", 0.8929, 0.9685, 0.585], ["O", 0.2521, 0.2243, 0.2836], ["O", 0.0979, 0.8092, 0.1876], ["O", 0.6142, 0.3602, 0.055], ["O", 0.0747, 0.2058, 0.422], ["O", 0.7535, 0.3993, 0.2576], ["O", 0.2976, 0.9673, 0.8516], ["O", 0.4598, 0.3941, 0.246], ["Ti", 0.9563, 0.85, 0.0901], ["Ti", 0.9602, 0.2817, 0.5577], ["O", 0.5249, 0.0526, 0.5015], ["O", 0.8781, 0.8044, 0.2306], ["O", 0.5062, 0.8703, 0.9989], ["O", 0.5126, 0.5642, 0.8682], ["O", 0.9131, 0.9188, 0.7467], ["O", 0.8505, 0.1624, 0.8724], ["Ti", 0.7229, 0.3493, 0.4379], ["Ti", 0.7649, 0.3789, 0.7137], ["Ti", 0.111, 0.128, 0.2497], ["O", 0.1518, 0.9842, 0.351], ["O", 0.2806, 0.7863, 0.016], ["O", 0.5528, 0.2875, 0.4636], ["O", 0.197, 0.8414, 0.6803], ["Ti", 0.4489, 0.4442, 0.4272], ["O", 0.6114, 0.4973, 0.3885], ["Ti", 0.655, 0.63, 0.5245], ["Ti", 0.335, 0.5135, 0.1869], ["O", 0.3679, 0.7336, 0.8037], ["O", 0.7918, 0.6755, 0.4602], ["O", 0.7391, 0.1914, 0.3624], ["O", 0.8817, 0.9665, 0.4034], ["Ti", 0.3392, 0.9343, 0.6754], ["Mg", 0.9332, 0.5514, 0.9147], ["O", 0.0797, 0.9111, 0.9417], ["Ti", 0.4384, 0.1894, 0.5785], ["Ti", 0.5831, 0.8819, 0.6006], ["Mg", 0.7491, 0.834, 0.3657], ["O", 0.78, 0.2557, 0.587], ["O", 0.346, 0.3206, 0.5089], ["Ti", 0.1435, 0.7293, 0.5415], ["Ti", 0.4316, 0.7287, 0.9708], ["O", 0.0303, 0.257, 0.1789], ["Ti", 0.0452, 0.635, 0.1961], ["O", 0.0397, 0.6975, 0.3767], ["O", 0.4155, 0.8345, 0.5594], ["Ti", 0.4159, 0.767, 0.3886], ["Ti", 0.2162, 0.0789, 0.9555], ["O", 0.4231, 0.6211, 0.1016], ["O", 0.9863, 0.0119, 0.1995], ["O", 0.4932, 0.1257, 0.2321], ["Ti", 0.593, 0.1131, 0.3586], ["Mg", 0.4776, 0.0299, 0.8998], ["O", 0.2484, 0.6025, 0.6224], ["O", 0.1165, 0.3682, 0.5828], ["Mg", 0.3968, 0.3266, 0.8833], ["O", 0.6235, 0.7332, 0.6623], ["O", 0.9712, 0.6757, 0.0436], ["O", 0.6638, 0.5832, 0.0898], ["Ti", 0.1271, 0.5062, 0.6986], ["Mg", 0.9831, 0.2912, 0.8756], ["Ti", 0.3889, 0.5796, 0.7202], ["Mg", 0.2521, 0.8834, 0.1911], ["Mg", 0.2068, 0.5099, 0.9564], ["Ti", 0.207, 0.3266, 0.4204], ["O", 0.1377, 0.654, 0.8416], ["O", 0.2125, 0.0478, 0.1198], ["O", 0.8934, 0.3968, 0.0073], ["O", 0.4759, 0.5395, 0.5772], ["Mg", 0.1332, 0.052, 0.525], ["O", 0.0305, 0.6032, 0.6037], ["O", 0.7319, 0.9415, 0.575], ["Ti", 0.1952, 0.8038, 0.8667], ["O", 0.4119, 0.8647, 0.2578], ["O", 0.856, 0.942, 0.9979], ["O", 0.4601, 0.235, 0.7303], ["O", 0.2505, 0.7608, 0.4251], ["Mg", 0.8226, 0.0667, 0.2453], ["O", 0.6695, 0.9739, 0.2766], ["O", 0.0379, 0.88, 0.5284], ["O", 0.7752, 0.5363, 0.8379], ["O", 0.2509, 0.4653, 0.3507], ["Ti", 0.6485, 0.4987, 0.9339], ["O", 0.3052, 0.4596, 0.7965], ["O", 0.7097, 0.4769, 0.5914], ["Ti", 0.9425, 0.0169, 0.8791], ["O", 0.0779, 0.4428, 0.8581], ["O", 0.1823, 0.5693, 0.1348], ["O", 0.6665, 0.3318, 0.8402], ["O", 0.9274, 0.3652, 0.7147], ["O", 0.2957, 0.0769, 0.596], ["O", 0.084, 0.1445, 0.8896]]}, "run_times": ["r²SCAN and HSE06 on the channel's crystal in our DFT code (8 atoms): 8 s on 16 vCPUs (Intel Xeon).", "melt and quench of the insulator on the channel with PET-MAD, 10 runs (280 atoms): 852 to 2,344 s each on 16 vCPUs (AMD EPYC, Intel Xeon).", "r²SCAN relaxation of the stack in our DFT code, 10 runs (376 atoms): 196 to 450 s each on 16 vCPUs (AMD EPYC, Intel Xeon).", "melt, quench and vibrations of the glass with PET-MAD, on its energy's gradient, 6 runs (108 atoms): 3,245 to 3,509 s each on 4 vCPUs (AMD EPYC).", "r²SCAN relaxation of the glass in our DFT code, 6 runs (108 atoms): 197 to 455 s each on 16 vCPUs (AMD EPYC).", "levels of the glass in our DFT code, once with HSE06 and twice with dielectric-dependent PBE0, 6 runs (108 atoms): 265 to 633 s each on 16 vCPUs (AMD EPYC, Intel Xeon)."]}